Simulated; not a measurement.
{"formula": "Sr3FeN3", "space_group": "P6_3/m", "property": "relaxed structure and formation energy", "method": {"name": "r²SCAN", "program": "dft", "known_error": "On magnetic metals in our tests, it missed measured formation enthalpies by 0.08 eV per atom and volumes by 2% on average. Its competing phases and elements may have used any of our builds. Put on one zero, their energies agreed within 0.13 meV per atom in nine of ten, but about one magnetic run in fifty ended in another state."}, "notes": ["A learned potential took the relaxation's first steps, and DFT finished it. No distortion of lower symmetry was looked for, except any that an order of spins or orbitals brings, so the crystal may be unstable against one.", "The hull is built from a list of measured and predicted phases of these elements, in the same method. Most of those were relaxed by a learned potential and then loosely by DFT, which in a few left the potential's cell as it was.", "In our tests the cohesive energies of 22 transition metals missed by 0.4 eV per atom on average, and a compound carries its elements' errors in proportion.", "Our list of phases has no other structure of this formula, so none was compared.", "The relaxed crystal is itself among the listed phases, one from the Materials Project.", "r²SCAN can give a metal moments that are too large, or that the real one lacks, and can choose the wrong order."], "caution": "Some of these results are doubtful; see the notes after them.", "values": {"formation_energy_eV_per_atom": -0.805, "energy_above_hull_meV_per_atom": 0, "cohesive_energy_eV_per_atom": 4.29, "band_gap_eV": 0.0, "states_at_fermi_level_per_eV_per_atom": 0.03, "unenhanced_sommerfeld_coefficient_mJ_per_K2_per_mol_of_atoms": 0.07, "density_g_per_cm3": 4.52, "volume_Å3_per_atom": 18.94, "magnetic_order": "antiferromagnetic", "kind_of_order_is_decided_in_this_method": true, "net_moment_μB_per_formula_unit": 0.0, "dimensions_of_bonding": 3, "is_polar": false, "nearest_neighbours_Å": {"Fe–N": 1.74, "Sr–N": 2.63}, "neighbours": {"Sr": "5 N at 2.63 to 2.82 Å", "Fe": "3 N at 1.74 Å [FeN₃ trigonal plane]", "N": "1 Fe at 1.74 Å and 5 Sr at 2.63 to 2.82 Å"}, "shortest_distances_of_other_pairs_Å": {"Sr–Fe": 3.09, "Sr–Sr": 3.63}, "lowest_mixture_of_other_formulas": [{"formula": "Sr8Fe3N8", "space_group": "C2/m", "share_of_atoms": 0.905, "formation_energy_eV_per_atom": -0.778, "structure_is_from": "the Materials Project"}, {"formula": "SrN", "space_group": "C2/m", "share_of_atoms": 0.095, "formation_energy_eV_per_atom": -0.679, "structure_is_from": "the Materials Project"}], "energy_above_that_mixture_meV_per_atom": -37}, "structure": {"cell": {"a": 7.612, "c": 5.284}, "sites": [["Sr", "6h", 0.3602, 0.0848, 0.25], ["Fe", "2c", "1/3", "2/3", 0.25], ["N", "6h", 0.1171, 0.6887, 0.25]], "relaxed_in": "r²SCAN", "before_relaxation": {"source": "a calculated one from the Materials Project", "space_group": "P6_3/m", "cell": {"a": 7.627, "c": 5.281}, "sites": [["Sr", "6h", 0.3599, 0.0852, 0.25], ["Fe", "2c", "1/3", "2/3", 0.25], ["N", "6h", 0.117, 0.6879, 0.25]]}}, "notes_on_the_results": {"notes": ["The states at the Fermi level are averaged over about 0.1 eV. Its bands overlap so little that this average may be what gives it most of them, so they and the Sommerfeld coefficient are only rough.", "Through its 5 N, Sr shares edges with 6 Sr and 1 Fe, and corners with 8 Sr (Sr–N–Sr 84 to 172°) and 3 Fe. Through its 3 N, Fe shares edges with 3 Sr, and corners with 9 Sr.", "The formation energy is relative to fcc Sr (ferromagnetic in r²SCAN, unlike the real metal; the moments lower that metal by about 8 meV per Sr atom), ferromagnetic bcc Fe and N₂ molecules.", "It has no gap, as the valence and conduction bands overlap, by at least 0.10 eV.", "Its bands, in r²SCAN, touch or overlap only slightly, and that functional can close a real gap."]}, "run_times": {"relaxation_and_ground_state": ["The learned potential PET-OMat, first guess at the structure, which DFT may not use (14 atoms): 12 s on 4 vCPUs (AMD EPYC).", "r²SCAN single point, 2 runs (14 atoms): 11 s (200 k-points, light settings) and 12 s (45 k-points, spin-polarised) on 4 vCPUs (AMD EPYC).", "r²SCAN single point, 14 runs (spin-polarised): from 8 s (14 atoms, 200 k-points, light settings) to 31 s (14 atoms, 490 k-points) on 16 vCPUs (AMD EPYC), summing to 4.0 min.", "r²SCAN relaxation, 2 runs (14 atoms, 175 k-points, spin-polarised): 13 s (6 steps) and 23 s (4 steps) on 16 vCPUs (AMD EPYC).", "r²SCAN single point with band energies, 3 runs (14 atoms, 490 k-points, spin-polarised): from 19 s (bands at 6 k-points) to 53 s (bands at 124 k-points) on 16 vCPUs (AMD EPYC), summing to 1.7 min.", "Together these used 1.7 vCPU-hours."]}}